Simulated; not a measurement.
{"title": "A matched pair for the selective deposition of HfO₂: HfI₄, with aniline as the inhibitor, on Cu(111) and on HfO₂", "precursor": "HfI₄ [hafnium tetraiodide]", "inhibitor": "aniline", "co-reactant": "H₂O [water]", "series": ["Selective deposition: each precursor, after aniline, on two surfaces. The first is bare Cu(111), and the second is amorphous HfO₂ with 6.7 OH per nm²", "Selective deposition: HfI₄ [hafnium tetraiodide], after each inhibitor, on two surfaces. The first is bare Cu(111), and the second is amorphous HfO₂ with 6.7 OH per nm²"], "method": "Plane-wave PAW DFT, on periodic slabs. Learned potentials quenched any glass and proposed the poses and paths, and r²SCAN+rVV10 refined the lowest, so it gives the structures, bond lengths and charges. The other functionals' energies are single points on those structures, with hybrids only where the slab has a gap. A lower pose or path may exist, and only a few sorts of first reaction were searched. On a layer those were up to three sorts at what is left of the surface, and one attack on the inhibitor.", "known_errors": "Such calculations failed our test of whether they predict a measured selectivity. A kinetic rule, which we fixed beforehand, turned their energies into a call of growth on one surface, on the other, or with no selectivity. It was right for 22 of 50 published cases (44%), where always saying “no selectivity” is right for 25. Of the 25 selective cases it got 6 and had 3 backwards, and it called 9 of the other 25 selective. Where all the functionals agreed it was right for 19 of 38. On 24 further cases it got 11, as does that same guess. This tests the slabs, the energies and that rule together, and says nothing of any one energy's accuracy. The simpler comparisons of rates that are given here weren't tested themselves, and neither they nor the methods' agreement should be read as a forecast of whether or where a film grows. Each surface is one small, ideal patch, which is taken to stay as it is. A rate is that of the most reactive site that was found, however scarce, so a face with few such sites can seem as reactive as one with many. Steps, grain boundaries, dirt, later reactions, the precursor's decomposition in the gas and the growth of nuclei are left out, so a ratio of first steps' rates isn't a film's selectivity. This method's transition states missed our check against measurements: r²SCAN+rVV10 put 18 of 19, mostly of small molecules on silicon and metals, lower against the gas than experiments do, and was off by 0.38 eV on average (76% of their mean size, or 3.7 decades in a rate at 250 °C), and rev-vdW-DF2 by 0.30 eV (59%). A second check judged r²SCAN+rVV10's mean errors by pass marks that we fixed beforehand. Its measurements are mostly of small molecules, and its desorptions mostly of weakly bound ones, near 200 K. The 55 free-energy barriers to desorption from metals were 22% off, mostly too high, which passes, but is no better than guessing one value for all (rev-vdW-DF2 was 30% off, mostly too low, and misses). Without Au and Ag r²SCAN+rVV10's error is 32%, which would miss. The 31 on bare oxides and graphite were 18% off, which passes (rev-vdW-DF2 was 29% off, and misses). The 20 prefactors of desorption were 1.5 decades off, mostly too high, which only just passes, but is no better than guessing one value for all. The 16 free-energy barriers to a first reaction on metals were 26% off, mostly too low, which misses (rev-vdW-DF2 was 26% off, mostly too low, and misses). The 14 free-energy barriers to a layer's decomposition on metals were 51% off, mostly too high, which misses, and is no better than guessing one value for all (rev-vdW-DF2 was 50% off, and misses). The worst was four times too high, in a perfect layer that left its fragments no free site, and 3 more layers gave no value. The 10 chances that a precursor reacts at a collision were 4.2 decades off, too high in 8, which misses, and is no better than guessing one value for all (rev-vdW-DF2 was 4.0 decades off, too high in 8, and misses). About half of those references are our estimates from the dose that saturates a face, whereas the calculation is for its best site. The 12 chances that H₂ or CH₄ reacts at a collision with a metal were 1.6 decades off, too high in 12, which passes (rev-vdW-DF2 was 1.0 decades off, too high in 10, and passes). The 43 full layers' densities were 27% off, which misses. On metals the outcome was right for 42 of 43 molecules that react on heating, and 18 of 27 that leave whole, which misses. Another 5 of its slowest cases hadn't ended. No rate was checked for a precursor of Mo, Ru or Hf, on a native oxide, or for any precursor on a layer.", "definitions": "Energies are electronic ones, in eV, with no zero-point term. A binding energy, a top and a reaction energy count from the surface and the molecule apart, and are negative where they lie lower. A reaction's top is its highest saddle, or what stands in for one, and its products may lie higher still. Its barrier is that top above the whole molecule's bound state, as it's given. No barrier was searched between that state and the gas or a path's start, so the desorption barrier is taken as the binding's size. A reaction's values are those of the site where its path was followed, and its product may lie lower at another. A table of the fastest reaction's rates takes each method's own fastest at each temperature. But on a layer each reaction's way in from the gas was followed too, and gives the top where it's the harder step. A layer's loss counts from the intact layer, with any co-reactant apart. It's that of one of the better-held molecules, so a weaker one may go sooner, and the last ones later. A method that has no value for it is given r²SCAN+rVV10's in the fates. Those and the uptakes are a freshly dosed layer's, before any co-reactant. A star marks what is bound to the surface, and ·H a molecule or ligand that has taken up a hydrogen.", "rates": {"about": "Rates are by transition-state theory, from each named method's energies on r²SCAN+rVV10's structures, with a value for each temperature. The spread is the range of the methods' logarithms. rev-vdW-DF2 and optB88-vdW are close kin, so their agreement shows little. Gases are ideal, with their translation, rigid rotation, symmetry number and spin. Calculated vibrations are r²SCAN+rVV10's harmonic ones, of the whole molecule and of the surface's light atoms that it engages. A small imaginary one counts as real, and any under 50 cm⁻¹ is raised to that. Vibrations from the clean face are r²SCAN+rVV10's harmonic ones for the same sort of state without the inhibitor, so they leave out any entropy that crowding takes. Estimated vibrations come from a rule of ours, which turns a gas's rigid motions into soft vibrations and is fitted to calculated ones, so their prefactors are only typical ones. On 919 calculated states, most of them outside that fit, it misses the free energy's thermal part by 12% on average (about 13-fold in a rate at 280 °C), and by far more with bulky ligands, so it's shifted to match a like calculated state where there is one. Every site is taken to cover 0.2 nm², to match the calculated one, to ignore its neighbours and to trap each molecule that strikes it while it's empty. Desorption follows from that by detailed balance. “At once” marks a constant over kT/h, about 10¹³ s⁻¹, where this theory fails and no spread is given. A reaction's rate is how fast an unreacted site is converted for good, if that were its only reaction. A product can fall back until its by-product leaves, or until a further step uses it up, which is assumed to take a second. Only the time that a site spends unreacted is counted, so a rate can exceed that step's. A layer's group that leaves as a molecule counts as lost only once it's in the gas. An H atom that splits off an arriving molecule on a metal is assumed not to return. The rate includes the wait for a molecule, so it can't exceed the collisions, and methods that all reach that limit may still differ on the barrier. Tunnelling, other conformers and a weakly bound molecule's free gliding are left out, so the spread isn't the whole error. These are single steps on an ideal face, and not rates of growth.", "celsius": [150, 250, 350], "pressures_Pa": {"precursor": 10, "inhibitor": 100, "co-reactant": 100}}, "surfaces": {"Cu(111)": {"is": "bare Cu(111)", "work_function_eV": {"r²SCAN+rVV10": 4.93}}, "HfO₂": {"is": "amorphous HfO₂ with 6.7 OH per nm²", "note": "This is one patch of 1.2 nm² of one glass, whose sites differ from each other and from other patches'.", "slab's_band_edges_from_the_vacuum_eV": {"r²SCAN+rVV10": {"highest_filled": -5.69, "lowest_empty": -1.4}, "HSE06-D3(BJ)": {"highest_filled": -6.39, "lowest_empty": -1.07}}}}, "precursor_on_the_clean_surfaces": {"Cu(111)": {"cell": "0.88 nm², 64 atoms before the gas, 4×4 k-points and 510 eV", "whole_molecule": {"held_by": "7 bonds between its Hf and the face's Cu and 8 bonds between its I and the face's Cu", "shortest_distances_Å": {"its Hf to the face's Cu": 2.39, "its I to the face's Cu": 2.74}, "its_most_stretched_bond": "Hf–I, by 10%", "bader_charge_of_the_bound_molecule_e": -0.05, "binding_energy_eV": {"r²SCAN+rVV10": -2.83, "rev-vdW-DF2": -2.14, "optB88-vdW": -2.1, "spread": "0.73 eV (26%)"}, "vibrations": "calculated", "desorption": {"log10_prefactor_per_second_at_250_C": 17.4, "log10_rate_constant_per_second": {"r²SCAN+rVV10": [-15.0, -8.8], "rev-vdW-DF2": [-6.8, -2.1, 1.0], "optB88-vdW": [-6.3, -1.8]}}}, "fastest_reaction_by_r²SCAN+rVV10_at_250_C": {"equation": "HfI₄ → HfI₃* + I*", "doubts": ["Some of these results are doubtful; see the notes after them."], "sort": "scission of its Hf–I bond", "lengths_at_its_top_Å": {"Hf–I, parting": 3.89}, "bader_charge_of_the_gas's_atoms_at_its_end_e": 0.03, "reaction_energy_eV": {"r²SCAN+rVV10": -2.74, "rev-vdW-DF2": -2.12, "optB88-vdW": -2.14, "spread": "0.62 eV (23%)"}, "vibrations": "calculated", "log10_prefactor_per_second_at_250_C": 12.3, "notes_on_the_results": {"doubts": ["By r²SCAN+rVV10 at 250 °C its product mostly falls back, so its rate rests on the assumed further step, and would be higher if that is quicker, as when its parts move apart on the metal or one of them desorbs."]}}}, "HfO₂": {"cell": "1.19 nm², 105 atoms before the gas, 1×1 k-points and 540 eV", "whole_molecule": {"held_by": "2 bonds between its Hf and the face's O, 1 bond between its I and the face's Hf and 1 hydrogen bond between its I and the face's H", "shortest_distances_Å": {"its Hf to the face's O": 2.12, "its I to the face's Hf": 3.34, "its I to the face's H": 2.65}, "its_most_stretched_bond": "Hf–I, by 9%", "bader_charge_of_the_bound_molecule_e": -0.06, "binding_energy_eV": {"r²SCAN+rVV10": -2.93, "rev-vdW-DF2": -2.4, "optB88-vdW": -2.66, "HSE06-D3(BJ)": -3.43, "ωB97M-V": -3.24, "spread": "1.03 eV (35%)"}, "vibrations": "calculated", "desorption": {"log10_prefactor_per_second_at_250_C": 18.2, "log10_rate_constant_per_second": {"r²SCAN+rVV10": [-15.3, -8.9], "rev-vdW-DF2": [-9.0, -3.8, -0.3], "optB88-vdW": [-12.1, -6.3, -2.4], "HSE06-D3(BJ)": [-21.3, -13.7, -8.6], "ωB97M-V": [-19.0, -11.9, -7.1]}}}, "fastest_reaction_by_r²SCAN+rVV10_at_250_C": {"equation": "O–H* + HfI₄ → O–HfI₃* + HI", "sort": "exchange of its I with the face's O–H", "lengths_at_its_top_Å": {"O–H, parting": 1.58, "H–I, forming": 1.71, "Hf–O, forming": 1.9}, "reaction_energy_with_the_by_product_in_the_gas_eV": {"r²SCAN+rVV10": -1.89, "rev-vdW-DF2": -1.6, "optB88-vdW": -1.78, "HSE06-D3(BJ)": -2.25, "ωB97M-V": -2.11, "spread": "0.65 eV (34%)"}, "desorption_barrier_of_the_by_product_eV": {"r²SCAN+rVV10": 0.52, "rev-vdW-DF2": 0.42, "optB88-vdW": 0.55, "HSE06-D3(BJ)": 0.69, "ωB97M-V": 0.59, "spread": "0.27 eV (52%)"}, "vibrations": "calculated and estimated", "log10_prefactor_per_second_at_250_C": 12.4}, "other_reactions": [{"equation": "HfI₄ → HfI₃* + I*", "r²SCAN+rVV10": {"reaction_energy_eV": -2.54}, "notes_on_the_results": {"doubts": ["At 250 °C its product mostly falls back."]}}]}}, "inhibitor_on_the_clean_surfaces": {"Cu(111)": {"cell": "0.88 nm², 64 atoms before the gas, 4×4 k-points and 510 eV", "whole_molecule": {"held_by": "1 bond between its N and the face's Cu", "shortest_distances_Å": {"its N to the face's Cu": 2.21}, "bader_charge_of_the_bound_molecule_e": 0.06, "binding_energy_eV": {"r²SCAN+rVV10": -1.18, "rev-vdW-DF2": -0.86, "optB88-vdW": -0.96, "spread": "0.32 eV (27%)"}, "vibrations": "calculated", "desorption": {"log10_prefactor_per_second_at_250_C": 17.2, "log10_rate_constant_per_second": {"r²SCAN+rVV10": [4.3, 6.8, 8.4], "rev-vdW-DF2": [8.1, 9.8, 11.0], "optB88-vdW": [6.9, 8.9, 10.2], "spread": [3.8, 3.0, 2.6]}}}, "fastest_reaction_by_r²SCAN+rVV10_at_250_C": {"equation": "aniline → NHPh* + H*, by N–H scission", "doubts": ["Some of these results are doubtful; see the notes after them."], "sort": "scission of its N–H bond", "lengths_at_its_top_Å": {"N–H, parting": 1.62}, "bader_charge_of_the_gas's_atoms_at_its_end_e": -0.78, "reaction_energy_eV": {"r²SCAN+rVV10": -0.78, "rev-vdW-DF2": -0.26, "optB88-vdW": -0.29, "spread": "0.52 eV (67%)"}, "vibrations": "calculated", "log10_prefactor_per_second_at_250_C": 12.5, "notes_on_the_results": {"doubts": ["By r²SCAN+rVV10 at 250 °C its H could return within a second, so its rate holds only if that H is carried off.", "Its reaction energy is that of a lower form of the product, to which no way was calculated."]}}, "other_reactions": [{"equation": "aniline → C₆H₆N* + H*, by C–H scission", "r²SCAN+rVV10": {"reaction_energy_eV": -0.48}}]}, "HfO₂": {"cell": "1.19 nm², 105 atoms before the gas, 1×1 k-points and 540 eV", "whole_molecule": {"held_by": "1 bond between its N and the face's Hf and 1 hydrogen bond between its H and the face's O", "shortest_distances_Å": {"its N to the face's Hf": 2.45, "its H to the face's O": 1.93}, "bader_charge_of_the_bound_molecule_e": 0.05, "binding_energy_eV": {"r²SCAN+rVV10": -1.4, "rev-vdW-DF2": -1.18, "optB88-vdW": -1.42, "HSE06-D3(BJ)": -1.54}, "vibrations": "calculated", "desorption": {"log10_prefactor_per_second_at_250_C": 18.3, "log10_rate_constant_per_second": {"r²SCAN+rVV10": [3.1, 6.0, 8.0], "rev-vdW-DF2": [5.7, 8.1, 9.7], "optB88-vdW": [2.8, 5.8, 7.8], "HSE06-D3(BJ)": [1.4, 4.7, 6.9], "ωB97M-V": [1.9, 5.1, 7.2], "spread": [4.3, 3.4, 2.8]}}}, "fastest_reaction_by_r²SCAN+rVV10_at_250_C": {"equation": "OH* + aniline → NHPh* + H₂O", "sort": "condensation of its N–H with the face's O–H group", "lengths_at_its_top_Å": {"N–H, parting": 1.44, "H–O, forming": 1.11, "Hf–N, forming": 2.28}, "reaction_energy_with_the_by_product_in_the_gas_eV": {"r²SCAN+rVV10": 0.28, "rev-vdW-DF2": 0.39, "optB88-vdW": 0.29, "HSE06-D3(BJ)": 0.1}, "desorption_barrier_of_the_by_product_eV": {"r²SCAN+rVV10": 0.63, "rev-vdW-DF2": 0.58, "optB88-vdW": 0.65, "HSE06-D3(BJ)": 0.58, "ωB97M-V": 0.6, "spread": "0.07 eV (11%)"}, "vibrations": "calculated", "log10_prefactor_per_second_at_250_C": 13.2}, "other_reactions": [{"equation": "aniline → aniline*, which only swaps a proton with the face", "doubts": ["Some of these results are doubtful; see the notes after them."], "r²SCAN+rVV10": {"reaction_energy_eV": -1.37}, "notes_on_the_results": {"doubts": ["At 250 °C its product mostly falls back.", "Its saddle is very loose, or another motion's.", "Bonds other than its own changed too, and the energies include that.", "Its product is the whole molecule again, so its energy is no scission's, and its rate is only that of the swap."]}}]}}, "inhibitor_layers": {"Cu(111)": {"form": "a layer of C₆H₆N from aniline, held by N–Cu bonds (aniline → C₆H₆N* + ½ H₂)", "height_Å": 6.4, "bonds_to_the_face": {"N–Cu": {"for_each_molecule": 2.0, "mean_Å": 2.04}}, "share_of_the_face_hidden_from_above": 1.0, "widest_opening_from_above_Å": 0.1, "widest_opening_with_one_missing_Å": 1.8, "energy_of_adding_the_first_eV": {"r²SCAN+rVV10": -0.46, "rev-vdW-DF2": -0.1, "optB88-vdW": -0.18, "spread": "0.36 eV (78%)"}, "loss_by_H₂O": {"equation": "C₆H₆N* + H₂O → aniline + OH*", "doubts": ["Some of these results are doubtful; see the notes after them."], "reaction_energy_with_the_by_product_in_the_gas_eV": {"r²SCAN+rVV10": 0.24, "rev-vdW-DF2": 0.18, "optB88-vdW": 0.34, "spread": "0.16 eV (67%)"}, "the_same_with_the_product_settled_to_a_lower_form_which_the_rates_do_not_use_eV": {"r²SCAN+rVV10": 0.1, "rev-vdW-DF2": 0.03, "optB88-vdW": 0.17, "spread": "0.14 eV (140%)"}, "vibrations": "calculated", "log10_rate_per_molecule_per_second": {"r²SCAN+rVV10": [0.7, 0.9, 1.0], "rev-vdW-DF2": [-0.9, -0.4, 0.0], "optB88-vdW": [-0.5, 0.0, 0.3], "spread": [1.6, 1.0]}, "notes_on_the_results": {"doubts": ["The layer is crowded, in that its weakest molecule gains 0.6 eV less than a lone one in r²SCAN+rVV10. Any one molecule's loss can relieve that, so a fast loss may only thin the layer."]}}, "notes_on_the_results": {"doubts": ["At 200 °C, with the inhibitor at 100 Pa and what it gives off at 0.1 Pa, this layer's free energy is about 1.2 eV a cell above that of the clean face, by r²SCAN+rVV10 and a lone molecule's thermal terms. So it would fill only with more of the inhibitor, or less of that gas."]}}, "HfO₂": {"form": "a layer of C₆H₆N from aniline, held by N–Hf bonds, in place of some of the face's OH (aniline + OH* → C₆H₆N* + H₂O)", "molecules_in_the_cell": 5, "molecules_per_nm2": 4.2, "height_Å": 4.2, "bonds_to_the_face": {"N–Hf": {"for_each_molecule": 1.6, "mean_Å": 2.26}}, "share_of_the_face_hidden_from_above": 0.95, "widest_opening_from_above_Å": 1.2, "widest_opening_with_one_missing_Å": 2.3, "face's_protons_left_in_the_cell": {"O–H": 3}, "energy_of_adding_the_first_eV": {"r²SCAN+rVV10": 0.23, "rev-vdW-DF2": 0.34, "optB88-vdW": 0.24, "HSE06-D3(BJ)": 0.04, "ωB97M-V": 0.19, "spread": "0.30 eV (130%)"}, "loss_by_heat": {"equation": "C₆H₆N* + H* → aniline", "doubts": ["Some of these results are doubtful; see the notes after them."], "reaction_energy_with_the_by_product_in_the_gas_eV": {"r²SCAN+rVV10": 1.11, "rev-vdW-DF2": 0.84, "optB88-vdW": 1.06, "HSE06-D3(BJ)": 1.26, "ωB97M-V": 1.13, "spread": "0.42 eV (38%)"}, "vibrations": "calculated and estimated", "log10_rate_per_molecule_per_second": {"r²SCAN+rVV10": [4.8, 6.9], "rev-vdW-DF2": [4.3, 6.7, 8.0], "optB88-vdW": [0.9, 4.2, 6.4], "HSE06-D3(BJ)": [0.2, 3.6, 5.9], "ωB97M-V": [0.3, 3.7, 6.0]}, "notes_on_the_results": {"doubts": ["A stretch of its way has no located saddle, and a higher one may lie there.", "Its top has no imaginary vibration among the atoms that were moved, so it's very flat, or needs more of the face to move.", "The layer is crowded, in that its weakest molecule gains 0.5 eV less than a lone one in r²SCAN+rVV10. Any one molecule's loss can relieve that, so a fast loss may only thin the layer."]}}, "loss_by_H₂O": {"equation": "C₆H₆N* + H₂O → aniline + OH*", "doubts": ["Some of these results are doubtful; see the notes after them."], "reaction_energy_with_the_by_product_in_the_gas_eV": {"r²SCAN+rVV10": -0.2, "rev-vdW-DF2": -0.23, "optB88-vdW": -0.03, "HSE06-D3(BJ)": 0.04, "ωB97M-V": -0.04, "spread": "0.27 eV (135%)"}, "vibrations": "calculated", "log10_rate_per_molecule_per_second": {"r²SCAN+rVV10": [4.2, 4.4, 4.0], "rev-vdW-DF2": [3.8, 3.4, 3.1], "optB88-vdW": [4.4, 4.0, 3.7], "HSE06-D3(BJ)": [3.1, 2.9, 2.7], "ωB97M-V": [3.3, 3.4, 3.1]}, "notes_on_the_results": {"doubts": ["A stretch of its way has no located saddle, and a higher one may lie there.", "One of its bonds parts where no saddle was located, so its saddle is that of another stage.", "The layer is crowded, in that its weakest molecule gains 0.5 eV less than a lone one in r²SCAN+rVV10. Any one molecule's loss can relieve that, so a fast loss may only thin the layer."]}}, "notes_on_the_results": {"doubts": ["At 200 °C, with the inhibitor at 100 Pa and what it gives off at 0.1 Pa, this layer's free energy is about 1.2 eV a cell above that of the clean face, by r²SCAN+rVV10 and a lone molecule's thermal terms. So it would fill only with more of the inhibitor, or less of that gas."]}}}, "precursor_on_a_full_layer": {"HfO₂": {"note": "These take the layer as given, though r²SCAN+rVV10 doesn't show it to stay at 150 or 250 or 350 °C.", "cell": "1.19 nm², with 160 atoms in the slab and its layer, 1×1 k-points and a cutoff of 540 eV", "not_searched": ["The clean face's reaction HfI₄ → HfI₃* + I* wasn't searched here."], "whole_molecule": {"held_by": "no bond or hydrogen bond, going by distances", "shortest_distances_Å": {"its I to an inhibitor's H": 3.11}, "height_of_its_Hf_above_the_undisturbed_layer's_highest_heavy_atom_Å": 1.4, "bader_charge_of_the_bound_molecule_e": 0.03, "binding_energy_eV": {"r²SCAN+rVV10": -0.58, "rev-vdW-DF2": -0.49, "optB88-vdW": -0.73, "HSE06-D3(BJ)": -0.84, "ωB97M-V": -0.72, "spread": "0.35 eV (60%)"}, "vibrations": "estimated", "desorption": {"log10_rate_constant_per_second": {"r²SCAN+rVV10": [12.2, "at once", "at once"], "rev-vdW-DF2": ["at once", "at once", "at once"], "optB88-vdW": [10.4, 11.8, 12.8], "HSE06-D3(BJ)": [9.1, 10.7, 11.9], "ωB97M-V": [10.5, 12.0, 12.9]}}}, "other_reactions": [{"equation": "O–H* + HfI₄ → O–HfI₃* + HI, where the product has changes beyond this equation (with all the products on the surface, 1 more I parted from the Hf)", "doubts": ["Its way in between the inhibitors wasn't followed all the way from the gas, and may have a higher point.", "Some of these results are doubtful; see the notes after them."], "r²SCAN+rVV10": {"reaction_energy_with_the_by_product_in_the_gas_eV": 0.05}, "notes_on_the_results": {"doubts": ["Other bonds changed too, or an inhibitor was pushed up, and the energies include that."]}}]}}, "precursor_on_a_layer_with_one_molecule_missing": {"Cu(111)": {"note": "These take the layer as given, though r²SCAN+rVV10 doesn't show it to stay at 350 °C.", "cell": "1.48 nm², with 199 atoms in the slab and its layer, 2×2 k-points and a cutoff of 510 eV", "whole_molecule": {"held_by": "no bond or hydrogen bond, going by distances", "shortest_distances_Å": {"its I to an inhibitor's H": 3.04}, "height_of_its_Hf_above_the_undisturbed_layer's_highest_heavy_atom_Å": 3.9, "bader_charge_of_the_bound_molecule_e": 0.03, "binding_energy_eV": {"r²SCAN+rVV10": -0.43, "rev-vdW-DF2": -0.4, "optB88-vdW": -0.61, "spread": "0.21 eV (49%)"}, "vibrations": "estimated", "desorption": {"log10_rate_constant_per_second": {"r²SCAN+rVV10": ["at once", "at once", "at once"], "rev-vdW-DF2": ["at once", "at once", "at once"], "optB88-vdW": [11.9, 13.0, "at once"]}}}, "other_reactions": [{"equation": "HfI₄ → HfI₃* + I*", "r²SCAN+rVV10": {"reaction_energy_eV": -0.44}, "notes_on_the_results": {"doubts": ["At 250 °C its product mostly falls back.", "Its other top is the higher in free energy by optB88-vdW, whose rate counts from that one."]}}]}, "HfO₂": {"note": "These take the layer as given, though r²SCAN+rVV10 doesn't show it to stay at 150 or 250 or 350 °C.", "cell": "1.19 nm², with 149 atoms in the slab and its layer, 1×1 k-points and a cutoff of 540 eV", "not_searched": ["The clean face's reaction HfI₄ → HfI₃* + I* wasn't searched here."], "whole_molecule": {"held_by": "no bond or hydrogen bond, going by distances", "shortest_distances_Å": {"its I to an inhibitor's H": 2.99}, "height_of_its_Hf_above_the_undisturbed_layer's_highest_heavy_atom_Å": 0.1, "bader_charge_of_the_bound_molecule_e": 0.05, "binding_energy_eV": {"r²SCAN+rVV10": -0.69, "rev-vdW-DF2": -0.55, "optB88-vdW": -0.87, "HSE06-D3(BJ)": -1.1, "ωB97M-V": -0.91, "spread": "0.55 eV (80%)"}, "vibrations": "estimated", "desorption": {"log10_prefactor_per_second_at_250_C": 17.8, "log10_rate_constant_per_second": {"r²SCAN+rVV10": [10.9, 12.2, 13.1], "rev-vdW-DF2": [12.6, "at once", "at once"], "optB88-vdW": [8.7, 10.5, 11.6], "HSE06-D3(BJ)": [6.0, 8.3, 9.8], "ωB97M-V": [8.3, 10.1, 11.3], "spread": [6.6, null, null]}}}, "other_reactions": [{"equation": "O–H* + HfI₄ → O–HfI₃* + HI", "doubts": ["Some of these results are doubtful; see the notes after them."], "r²SCAN+rVV10": {"reaction_energy_with_the_by_product_in_the_gas_eV": -1.07}, "notes_on_the_results": {"doubts": ["Other bonds changed too, or an inhibitor was pushed up, and the energies include that."]}}]}}, "run_times": {"about": "Measured hours of all the calculations that this pair draws on, most of which other records share. A card is a GPU.", "programs": ["dft", "dft", "PET-MAD-S 1.6.0", "dft-python", "simple-dftd3 1.7"], "r²SCAN+rVV10": {"core_hours": 1065.95, "card_hours": 0.07}, "rev-vdW-DF2": {"core_hours": 210.69}, "optB88-vdW": {"core_hours": 176.75}, "HSE06-D3(BJ)": {"core_hours": 113.03, "card_hours": 0.23}, "ωB97M-V": {"core_hours": 322.79, "card_hours": 0.48}, "searches, and other runs": {"core_hours": 764.31, "card_hours": 0.3}}}